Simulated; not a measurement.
{"formula": "La3Mg4In4", "space_group": "Immm", "property": "optical response and colour of a metal", "method": {"name": "r²SCAN", "program": "dft", "known_error": "In our tests on 21 metals, its reflectance near 633 nm missed the measured one by 4 percentage points in the median, but by 19 to 28 in copper, TiN and AuAl₂, and in an earlier test by 38 in VN."}, "notes": ["The spectrum is that of independent particles, without local fields or spin–orbit coupling. The free electrons' damping isn't calculated, but taken as 0.1 eV. The transitions between bands are smeared by 0.1 eV, and their lifetimes, which would smooth peaks and dips, are left out.", "A reflectance is a flat surface's at normal incidence, and the colour is that of its mirror reflection in daylight. They and ε are means over polarisations. The film is free-standing and has that mean ε, and the sunlight is AM1.5G. The sphere is far smaller than the wavelength, and a value for a range is a mean over photon energy.", "r²SCAN misplaces the f levels of La, so the transitions from or to them are unreliable.", "The lowest plasmon is taken as the first energy at which ε₁ rises through zero with an ε₂ under 2, or under 5 if that zero is sharp. The strongest peak of energy loss can lie far higher. Over 8 eV ε₁ often grazes zero, so the plasmon can be many eV wide, and another zero could have counted. Its energy hasn't been tested against measurement."], "structure": {"cell": {"a": 4.863, "b": 7.7, "c": 16.102}, "sites": [["La", "2a", 0, 0, 0], ["La", "4j", 0.5, 0, 0.3766], ["Mg", "8l", 0, 0.3057, 0.3289], ["In", "4h", 0, 0.1905, 0.5], ["In", "4i", 0, 0, 0.2168]], "relaxed_in": "r²SCAN", "starting_structure": "a calculated one from the Alexandria database"}, "values": {"unscreened_plasma_energy_of_free_electrons_eV": 2.41, "least_unscreened_plasma_energy_over_polarisations_eV": 1.72, "polarisation_of_plasmon_and_onset": "along a", "lowest_plasmon_eV": 11.56, "interband_onset_eV": null, "reflectance_percent": {"450 nm": 59, "550 nm": 62, "633 nm": 61, "650 nm": 61}, "permittivity_at_633_nm": {"ε1": -1.6, "ε2": 29}, "interband_ε2": {"0.5 eV": 27, "0.75 eV": 27, "1 eV": 31, "1.25 eV": 25, "1.5 eV": 30, "2 eV": 28, "3 eV": 9.0, "5 eV": 4.7}, "plasmonic_quality_−ε1/ε2_at_633_nm": 0.05, "colour_CIELAB": {"L*": 83, "a*": -3, "b*": 2, "C*": 4}, "sunlight_absorbed_by_an_opaque_piece_percent": 43, "daylight_through_a_10_nm_film_percent": 18, "width_of_hyperbolic_range_eV": 0.0, "absorption_of_a_small_sphere_in_water_um2_per_um3": {"400 to 700 nm": 17, "700 to 1350 nm": 4.0}, "mean_interband_ε2_from_800_to_2500_nm": 28}, "ground_state": {"method": "r²SCAN", "program": "dft", "energy_above_hull_meV_per_atom": 0, "magnetic_order": "none"}, "notes_on_the_results": {"notes": ["The free electrons' plasma energy is 2.41 eV (3.0 along a, 1.7 along b and 2.4 along c). The plasmon is given for light polarised along a, where the crystal conducts best. That polarisation's ε₁ first rises through zero at 0.56 eV, but with an ε₂ of 34 that is too damped to count as a plasmon. The lowest zero that is sharp, or has little loss, is the plasmon at 11.56 eV.", "Up to 8 eV, the mean ε₂ of the transitions between bands has local peaks of 32 at 1.7 eV and 11 at 3.8 eV. For light polarised along a, the ε₂ of the transitions between bands is already over 1 at 0.3 eV, the lowest energy that is looked at, so no onset is given. A clear window, in which it stays under 1 just above the plasmon, is looked for only where the plasmon lies under 5 eV.", "At 633 nm, by axis, ε is −1.8 + 26i along a, 3.6 + 36i along b and −6.5 + 24i along c. Depending on the polarisation, it reflects 59% along a, 61% along b and 62% along c, a contrast of 3 points.", "The absorption of a small sphere of it in water has no strong, clear peak between 0.5 and 5 eV, but rises to 104 μm² per μm³ by 5 eV. The sphere's plasmon needs ε₁ near −3.5 and a small ε₂.", "From 3.19 eV to 3.74 eV, ε₁ is negative for one polarisation and positive for another, and that is the widest of several such stretches. But to count as hyperbolic it has to be larger in size than ε₂ in both, and no such range is 0.05 eV wide. Within that stretch it comes nearest at 3.44 eV, where ε is 2.9 + 11i along a, −3.7 + 6.7i along b and 1.4 + 11i along c."]}, "run_times": {"this_property": ["r²SCAN single point with independent-particle optics (11 atoms, 192 k-points, 119 empty bands, k·p interpolation between the k-points): 45 min on 4 vCPUs (AMD EPYC)."]}}